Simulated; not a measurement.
{"formula": "Sr3GeO", "space_group": "Pnma", "property": "point defect", "of": {"defect": "B on Ge's site"}, "method": {"name": "HSE06 supercell at one k-point, with the atoms held where r²SCAN+rVV10 left them after a search in PBEsol, and corrected for its size", "program": "VASP 6.6.1, with our DFT code for the band gap and the permittivities, and pydefect 0.10.1 for the correction", "known_error": "Only two deep acceptors' levels were checked, which were 0.06 and 0.13 eV deeper than measured."}, "notes": ["Charges from +1 to −1 were calculated, in a supercell of 60 atoms whose images lie 10.1 Å apart. There, at one mean-value k-point, away from Γ, VASP relaxed seven defect structures with PBEsol, and then, with r²SCAN+rVV10, the best at each charge that the defect held. A relaxation stops, often at its first step in the second functional, once it is predicted to gain under 4 meV more in the first or 8 meV in the second, and that gain is counted. One that runs out of steps may have up to 50 meV left. The size correction (after Kumagai and Oba) uses a static permittivity of 25 to 28 by axis.", "Only the nearest neighbours are listed, so longer bonds may be left out."], "caution": "The crystal's structure or ground state is in some doubt; see the notes after the results.", "structure": {"cell": {"a": 7.109, "b": 10.06, "c": 7.109}, "sites": [["Sr", "4c", 0.0073, 0.25, 0.0575], ["Sr", "8d", 0.2234, 0.0298, 0.7231], ["Ge", "4c", 0.4804, 0.25, -0.0045], ["O", "4a", 0, 0, 0]], "relaxed_in": "r²SCAN+rVV10", "starting_structure": "a measured one from the Crystallography Open Database"}, "values": {"host_band_gap_eV": 0.73, "stable_charges": [0, -1], "transition_levels": [{"charges": "0/-1", "above_valence_band_eV": 0.32, "below_conduction_band_eV": 0.41}]}, "ground_state": {"method": "r²SCAN+rVV10", "program": "our DFT code", "energy_above_hull_meV_per_atom": 0, "magnetic_order": "none"}, "notes_on_the_results": {"notes": ["VASP then ran HSE06 on three of the defect's structures and on the perfect cell, with the atoms held. Those are the states that were stable in r²SCAN or might become so, and the hybrid hasn't tested any other charge. The valence-band top is the perfect cell's highest level, moved by r²SCAN's step from its k-point to the true top, and the gap of 0.7 eV is HSE06's by our DFT code.", "As the Fermi level rises through the gap, the defect's charge goes from 0 to −1. (0/−1) lies 0.32 eV above the valence-band top and 0.41 eV below the conduction-band bottom. No positive state was found to be stable in the gap (though the crossing (+1/0) lies only 0.01 eV inside the valence band).", "Counting from the valence-band top, the study from r²SCAN+rVV10's energies, in the same gap, has (0/−1) at 0.33 eV.", "At a charge of −1, it has 8 Sr at 2.95 to 3.60 Å, where Ge had 9 Sr at 3.18 to 3.77 Å (of which 1 Sr is now 4.06 Å away). At a charge of 0, with one unpaired electron and 51% of the atoms' spin on one B, it has 8 Sr at 3.03 to 3.59 Å, where Ge had 9 Sr at 3.18 to 3.77 Å (of which 1 Sr is now 4.18 Å away), and lies 0.3 Å off the site.", "The remaining notes are on the crystal's structure and ground state.", "At its size, the gap in r²SCAN+rVV10 is typically 20 to 40% too narrow, by our tests, and can be under half the real one."]}, "run_times": {"this_property": ["Our DFT code, r²SCAN single point, 2 runs (20 atoms): 15 s (24 k-points) and 24 s (72 k-points) on 4 vCPUs (AMD EPYC).", "Our DFT code, r²SCAN single point with band energies (20 atoms, 54 k-points, bands at 74 k-points): 22 s on 16 vCPUs (AMD EPYC).", "Our DFT code, r²SCAN single point with band energies, 2 runs (20 atoms): 18 s (32 k-points, bands at 4 k-points) and 21 s (54 k-points, bands at 5 k-points) on 4 vCPUs (AMD EPYC).", "Our DFT code, HSE06 single point (20 atoms, 32 k-points): 92 s on 32 vCPUs (AMD EPYC).", "Our DFT code, r²SCAN DFPT Γ-point phonons, permittivity and Born charges with their ground state (20 atoms, 72 k-points): 42 min on 16 vCPUs (AMD EPYC).", "Our DFT code, r²SCAN DFPT permittivity and Born charges with their ground state (20 atoms, 294 k-points, further k-points of its own for the field's response): 8.3 min on 16 vCPUs (AMD EPYC).", "pydefect, finite-size charge corrections, 9 runs: 2 to 3 s each on 4 vCPUs, summing to 20 s.", "Its runs, timed or not, include those on the perfect crystal, and the semilocal search for the defect's structures."]}}